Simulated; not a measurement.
{"material": "Cu(001) on VSi₂(11−21) (C40 structure)", "family": "metal films on silicides and a germanide", "design": {"metal": "Cu(001)", "substrate": "VSi2(11-21)"}, "interface": "Cu(001) on VSi₂(11−21) (C40 structure)", "metal_structure": "fcc", "model": "A clean film on a clean face, at 0 K. It is strained to a common cell with at least six of its atoms to a layer, and never to a smaller one or a multiple of that, even where the two lattices match, so it usually meets the face at many different sites. The work of adhesion is the work to part them, or twice the metal's surface energy if that is less. The contact angle follows from it by the Young–Dupré equation.", "method": "r²SCAN+rVV10 with PAW at 450 eV, in the DFT code. The learned potential PET-MAD searched for the face's reconstruction and the film's placing, and DFT relaxed the lowest that it found, with the ceramic's lower half held and the film's outer layers rigid. There is no dipole correction. Each material's crystal and surface energy, and an insulator's band edges, were calculated once beforehand, and aren't among this design's timed runs.", "check_against_measurements": {"summary": "No measurement of wetting was found for these crystals, so the values are unchecked. On insulating oxides and halides, the same method's changes were 0.73 J/m² off, against 0.84 for predicting none.", "properties": {}}, "work_of_adhesion_J_per_m2": 3.13, "work_to_part_J_per_m2": 3.13, "work_to_part_before_sides_relax_J_per_m2": 3.4, "work_to_part_by_PET_MAD_J_per_m2": 2.74, "given_back_as_sides_relax_J_per_m2": {"film": 0.17, "ceramic": 0.09}, "contact_angle_degrees": 57, "metal_surface_energy_J_per_m2": 2.02, "ceramic_surface_energy_mean_of_both_faces_J_per_m2": 2.32, "first_layer_above_highest_ceramic_atom_angstrom": 1.75, "first_layer_to_nearest_ceramic_atom": {"Cu–Si": {"least_angstrom": 2.23, "mean_angstrom": 2.42, "film_atoms": 17, "film_atoms_near_the_least": 16, "near_means_within_angstrom": 0.35}, "Cu–V": {"least_angstrom": 2.38, "mean_angstrom": 2.82, "film_atoms": 17, "film_atoms_near_the_least": 7, "near_means_within_angstrom": 0.35}}, "in_the_top_angstrom_of_a_cell_of_the_bare_face": "6 Si and 3 V", "area_angstrom2": 105.1, "film_principal_strains": [0.015, -0.0388], "angle_as_laid_between_film_shortest_in_plane_bond_and_face_shortest_repeat_degrees": 9.0, "k_mesh": [3, 2, 1], "crystals": ["VSi₂ is indexed in P6422, with a = 4.522 Å, c = 6.320 Å, as DFT relaxed it. It started from the Crystallography Open Database's entry 1532198, which PET-MAD relaxed first."], "structure_relaxed_by_PET_MAD": {"cell_angstrom": [[3.825, 6.765, 0.0], [-11.718, 6.765, 0.0], [0.0, 0.0, 25.422]], "elements": ["Si", "Si", "V", "V", "Si", "Si", "Si", "Si", "Si", "Si", "V", "V", "Si", "Si", "V", "V", "Si", "Si", "Si", "Si", "V", "V", "Si", "Si", "V", "V", "Si", "Si", "Si", "Si", "Si", "Si", "V", "V", "Si", "Si", "Si", "Si", "V", "V", "Si", "Si", "V", "V", "Si", "Si", "Si", "Si", "Si", "Si", "V", "V", "Si", "Si", "Si", "Si", "V", "V", "Si", "Si", "Si", "Si", "Si", "Si", "V", "V", "Si", "Si", "V", "V", "Si", "Si", "Cu", "Cu", "Cu", "Cu", "Cu", "Cu", "Cu", "Cu", "Cu", "Cu", "Cu", "Cu", "Cu", "Cu", "Cu", "Cu", "Cu", "Cu", "Cu", "Cu", "Cu", "Cu", "Cu", "Cu", "Cu", "Cu", "Cu", "Cu", "Cu", "Cu", "Cu", "Cu", "Cu", "Cu", "Cu", "Cu", "Cu", "Cu", "Cu", "Cu", "Cu", "Cu", "Cu", "Cu", "Cu", "Cu", "Cu", "Cu", "Cu", "Cu", "Cu", "Cu", "Cu", "Cu", "Cu", "Cu", "Cu", "Cu", "Cu", "Cu", "Cu", "Cu", "Cu", "Cu", "Cu", "Cu", "Cu", "Cu"], "positions_angstrom": [[-1.333, 4.564, 5.5], [-5.28, 11.329, 5.5], [0.02, 2.3, 5.677], [-3.926, 9.065, 5.677], [-2.6, 6.853, 5.608], [-10.371, 6.853, 5.608], [-1.54, 9.723, 5.838], [-9.312, 9.723, 5.838], [-0.157, 7.194, 5.809], [-7.928, 7.194, 5.809], [1.045, 5.037, 5.96], [-6.726, 5.037, 5.96], [-2.337, 2.41, 6.171], [-6.283, 9.175, 6.171], [-3.665, 4.673, 6.332], [-7.612, 11.438, 6.332], [2.788, 6.85, 6.147], [-4.983, 6.85, 6.147], [-2.596, 8.278, 7.633], [-10.368, 8.278, 7.633], [-1.316, 6.024, 7.686], [-9.087, 6.024, 7.686], [-0.016, 3.79, 7.723], [-3.962, 10.555, 7.723], [-0.208, 8.899, 7.926], [-7.979, 8.899, 7.926], [1.093, 6.61, 7.974], [-6.678, 6.61, 7.974], [2.356, 4.411, 8.036], [-5.415, 4.411, 8.036], [-3.702, 6.17, 8.348], [-7.648, 12.935, 8.348], [-1.056, 1.651, 8.372], [-5.002, 8.416, 8.372], [-2.356, 3.898, 8.396], [-6.303, 10.663, 8.396], [0.038, 5.305, 9.794], [-7.763, 5.291, 9.783], [1.329, 3.034, 9.844], [-2.609, 9.813, 9.811], [-1.28, 7.62, 9.822], [-9.083, 7.58, 9.826], [2.4, 5.877, 10.225], [-5.388, 5.88, 10.188], [-4.034, 3.624, 10.152], [-7.984, 10.344, 10.153], [1.085, 8.199, 10.117], [-6.716, 8.146, 10.111], [-1.062, 3.194, 10.434], [-5.024, 9.917, 10.418], [-2.351, 5.447, 10.467], [-6.311, 12.175, 10.523], [0.278, 0.879, 10.567], [-3.663, 7.657, 10.46], [-1.243, 9.111, 11.99], [-9.064, 9.036, 11.975], [0.039, 6.897, 11.892], [-7.77, 6.797, 11.926], [1.318, 4.647, 12.093], [-6.461, 4.57, 11.96], [2.357, 7.449, 12.323], [-5.36, 7.373, 12.238], [-4.002, 5.135, 12.288], [-7.935, 11.723, 12.334], [-2.69, 2.958, 12.247], [-6.672, 9.539, 12.219], [-2.352, 7.053, 12.481], [-10.214, 6.942, 12.708], [0.188, 2.492, 12.516], [-3.721, 9.177, 12.462], [-1.034, 4.797, 12.506], [-4.993, 11.352, 12.534], [-4.746, 14.865, 14.232], [-5.159, 12.499, 14.532], [-5.39, 9.98, 14.464], [-2.373, 14.357, 14.372], [-7.167, 14.998, 14.676], [-7.824, 12.762, 14.444], [-4.112, 17.15, 14.379], [-9.324, 17.549, 14.571], [-9.65, 15.215, 14.446], [-10.354, 12.954, 14.268], [-6.647, 17.337, 14.444], [-11.851, 17.997, 14.48], [-12.14, 15.565, 14.298], [-12.831, 13.211, 14.415], [-2.691, 11.868, 14.316], [-14.587, 16.175, 14.664], [-11.669, 20.497, 14.278], [-3.2, 15.676, 16.262], [-3.648, 13.291, 16.29], [-4.05, 10.882, 16.312], [-4.526, 8.422, 16.257], [-5.652, 16.028, 16.313], [-6.167, 13.642, 16.396], [-6.593, 11.283, 16.287], [-7.84, 18.74, 16.275], [-8.224, 16.364, 16.361], [-8.732, 13.991, 16.371], [-9.14, 11.643, 16.266], [-10.42, 19.125, 16.268], [-10.786, 16.689, 16.307], [-11.222, 14.323, 16.266], [-12.924, 19.569, 16.231], [-13.237, 17.17, 16.345], [-13.685, 14.711, 16.303], [-4.69, 14.6, 18.142], [-5.125, 12.213, 18.142], [-5.561, 9.825, 18.142], [-2.172, 14.202, 18.142], [-7.208, 14.998, 18.142], [-7.643, 12.611, 18.142], [-4.254, 16.988, 18.142], [-9.29, 17.784, 18.142], [-9.726, 15.396, 18.142], [-10.161, 13.009, 18.142], [-6.772, 17.386, 18.142], [-11.808, 18.182, 18.142], [-12.243, 15.794, 18.142], [-12.679, 13.406, 18.142], [-2.608, 11.815, 18.142], [-14.761, 16.192, 18.142], [-11.372, 20.57, 18.142], [-3.213, 15.595, 19.922], [-3.649, 13.208, 19.922], [-4.084, 10.82, 19.922], [-4.52, 8.432, 19.922], [-5.731, 15.993, 19.922], [-6.166, 13.606, 19.922], [-6.602, 11.218, 19.922], [-7.813, 18.779, 19.922], [-8.249, 16.391, 19.922], [-8.684, 14.004, 19.922], [-9.12, 11.616, 19.922], [-10.331, 19.177, 19.922], [-10.767, 16.789, 19.922], [-11.202, 14.401, 19.922], [-12.849, 19.575, 19.922], [-13.284, 17.187, 19.922], [-13.72, 14.799, 19.922]]}, "structure_relaxed_by_DFT": {"cell_angstrom": [[3.825, 6.765, 0.0], [-11.718, 6.765, 0.0], [0.0, 0.0, 25.422]], "elements": ["Si", "Si", "V", "V", "Si", "Si", "Si", "Si", "Si", "Si", "V", "V", "Si", "Si", "V", "V", "Si", "Si", "Si", "Si", "V", "V", "Si", "Si", "V", "V", "Si", "Si", "Si", "Si", "Si", "Si", "V", "V", "Si", "Si", "Si", "Si", "V", "V", "Si", "Si", "V", "V", "Si", "Si", "Si", "Si", "Si", "Si", "V", "V", "Si", "Si", "Si", "Si", "V", "V", "Si", "Si", "Si", "Si", "Si", "Si", "V", "V", "Si", "Si", "V", "V", "Si", "Si", "Cu", "Cu", "Cu", "Cu", "Cu", "Cu", "Cu", "Cu", "Cu", "Cu", "Cu", "Cu", "Cu", "Cu", "Cu", "Cu", "Cu", "Cu", "Cu", "Cu", "Cu", "Cu", "Cu", "Cu", "Cu", "Cu", "Cu", "Cu", "Cu", "Cu", "Cu", "Cu", "Cu", "Cu", "Cu", "Cu", "Cu", "Cu", "Cu", "Cu", "Cu", "Cu", "Cu", "Cu", "Cu", "Cu", "Cu", "Cu", "Cu", "Cu", "Cu", "Cu", "Cu", "Cu", "Cu", "Cu", "Cu", "Cu", "Cu", "Cu", "Cu", "Cu", "Cu", "Cu", "Cu", "Cu", "Cu", "Cu"], "positions_angstrom": [[-1.333, 4.564, 5.5], [-5.28, 11.329, 5.5], [0.02, 2.3, 5.677], [-3.926, 9.065, 5.677], [-2.6, 6.853, 5.608], [-10.371, 6.853, 5.608], [-1.54, 9.723, 5.838], [-9.312, 9.723, 5.838], [-0.157, 7.194, 5.809], [-7.928, 7.194, 5.809], [1.045, 5.037, 5.96], [-6.726, 5.037, 5.96], [-2.337, 2.41, 6.171], [-6.283, 9.175, 6.171], [-3.665, 4.673, 6.332], [-7.612, 11.438, 6.332], [2.788, 6.85, 6.147], [-4.983, 6.85, 6.147], [-2.596, 8.278, 7.633], [-10.368, 8.278, 7.633], [-1.316, 6.024, 7.686], [-9.087, 6.024, 7.686], [-0.016, 3.79, 7.723], [-3.962, 10.555, 7.723], [-0.208, 8.899, 7.926], [-7.979, 8.899, 7.926], [1.093, 6.61, 7.974], [-6.678, 6.61, 7.974], [2.356, 4.411, 8.036], [-5.415, 4.411, 8.036], [-3.702, 6.17, 8.348], [-7.648, 12.935, 8.348], [-1.056, 1.651, 8.372], [-5.002, 8.416, 8.372], [-2.356, 3.898, 8.396], [-6.303, 10.663, 8.396], [0.031, 5.3, 9.789], [-7.763, 5.287, 9.793], [1.328, 3.037, 9.856], [-2.61, 9.816, 9.825], [-1.278, 7.61, 9.822], [-9.084, 7.572, 9.837], [2.392, 5.858, 10.243], [-5.392, 5.856, 10.212], [-4.033, 3.617, 10.182], [-7.984, 10.346, 10.166], [1.086, 8.197, 10.15], [-6.719, 8.144, 10.128], [-1.057, 3.192, 10.431], [-5.016, 9.919, 10.406], [-2.354, 5.448, 10.467], [-6.31, 12.177, 10.52], [0.265, 0.873, 10.576], [-3.676, 7.657, 10.451], [-1.247, 9.082, 12.016], [-9.064, 9.022, 11.996], [0.02, 6.859, 11.873], [-7.771, 6.786, 11.908], [1.304, 4.635, 12.103], [-6.459, 4.557, 11.999], [2.35, 7.377, 12.366], [-5.363, 7.353, 12.238], [-3.991, 5.137, 12.271], [-7.926, 11.731, 12.315], [-2.661, 2.938, 12.271], [-6.634, 9.542, 12.232], [-2.37, 7.056, 12.454], [-10.2, 6.959, 12.672], [0.178, 2.49, 12.522], [-3.73, 9.173, 12.449], [-1.041, 4.788, 12.494], [-4.975, 11.36, 12.532], [-4.694, 14.857, 14.228], [-5.224, 12.506, 14.512], [-5.384, 9.98, 14.459], [-2.336, 14.35, 14.358], [-7.108, 14.993, 14.673], [-7.895, 12.815, 14.381], [-4.142, 17.167, 14.328], [-9.356, 17.554, 14.549], [-9.598, 15.208, 14.455], [-10.418, 12.968, 14.256], [-6.681, 17.344, 14.461], [-11.87, 17.997, 14.451], [-12.084, 15.55, 14.298], [-12.88, 13.223, 14.408], [-2.733, 11.883, 14.346], [-14.569, 16.187, 14.644], [-11.645, 20.512, 14.289], [-3.192, 15.683, 16.22], [-3.665, 13.301, 16.252], [-4.057, 10.891, 16.295], [-4.515, 8.435, 16.237], [-5.632, 16.033, 16.29], [-6.164, 13.641, 16.381], [-6.623, 11.293, 16.248], [-7.867, 18.747, 16.254], [-8.221, 16.368, 16.317], [-8.714, 13.995, 16.362], [-9.153, 11.662, 16.234], [-10.436, 19.122, 16.255], [-10.797, 16.68, 16.271], [-11.214, 14.316, 16.251], [-12.93, 19.574, 16.206], [-13.243, 17.179, 16.324], [-13.682, 14.715, 16.274], [-4.693, 14.601, 18.103], [-5.128, 12.214, 18.103], [-5.564, 9.826, 18.103], [-2.175, 14.203, 18.103], [-7.21, 14.999, 18.103], [-7.646, 12.612, 18.103], [-4.257, 16.989, 18.103], [-9.293, 17.785, 18.103], [-9.728, 15.397, 18.103], [-10.164, 13.01, 18.103], [-6.775, 17.387, 18.103], [-11.811, 18.183, 18.103], [-12.246, 15.795, 18.103], [-12.682, 13.407, 18.103], [-2.61, 11.816, 18.103], [-14.764, 16.193, 18.103], [-11.375, 20.57, 18.103], [-3.216, 15.596, 19.883], [-3.651, 13.208, 19.883], [-4.087, 10.821, 19.883], [-4.523, 8.433, 19.883], [-5.734, 15.994, 19.883], [-6.169, 13.606, 19.883], [-6.605, 11.219, 19.883], [-7.816, 18.78, 19.883], [-8.252, 16.392, 19.883], [-8.687, 14.004, 19.883], [-9.123, 11.617, 19.883], [-10.334, 19.178, 19.883], [-10.769, 16.79, 19.883], [-11.205, 14.402, 19.883], [-12.852, 19.576, 19.883], [-13.287, 17.188, 19.883], [-13.723, 14.8, 19.883]]}, "run_times": ["search of a film's placings with PET-MAD (140 atoms): 98 s on 16 vCPUs (Intel Xeon).", "r²SCAN+rVV10 relaxation of a slab, 5 runs (68 to 140 atoms): 42 to 709 s each on 16 vCPUs (AMD EPYC, Intel Xeon)."]}